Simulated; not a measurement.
{"formula": "YUC2", "space_group": "R-3m", "property": "plasma frequency and Fermi velocity", "method": {"name": "r²SCAN", "program": "The DFT code and BoltzTraP2 26.3.1", "known_error": "In our tests on 28 metals, its plasma frequencies missed the measured ones by 13% in the median and were mostly too high, most of all in the magnets Fe and FeSn, at 1.7 and 2.6 times the measured."}, "notes": ["BoltzTraP2 interpolated the bands from 1660 irreducible k-points. The sums over the Fermi surface are at 300 K, without spin–orbit coupling, averaged over magnetic domains. The plasma frequency is Drude's, unscreened. All electrons are taken to have one mean free path λ, which isn't calculated. Correlations that make electrons heavier are left out.", "In reality an actinide's 5f bands are much changed by spin–orbit coupling and by correlation, which are left out, so these figures are only a rough guide wherever those bands reach the Fermi level.", "These are the figures of the magnetic order that is given, and can change much with that order.", "The remaining notes are on the crystal's structure and ground state.", "A partly filled 5f shell has several states in r²SCAN, and a calculation can end in one that is up to 0.1 eV per atom above the lowest, with another gap and another ranking of the magnetic orders. In our tests, r²SCAN's volumes for metals with moments on uranium ran from 4% too small to 7% too large. In our tests against measurement, r²SCAN bound uranium's carbides too weakly, by 0.05 to 0.3 eV per atom, and most where they have least carbon.", "DFT can miss strong correlation in the 5f bands of uranium, so the real states at the Fermi level may be quite different.", "r²SCAN can give a metal moments that are too large, or that the real one lacks, and can choose the wrong order."], "caution": "The crystal's structure or ground state is in some doubt; see the notes after the results.", "values": {"plasma_frequency_eV": 1.27, "rms_fermi_velocity_1e5_m_per_s": 1.65, "resistivity_times_mean_free_path_1e-16_ohm_m2": 68.9, "lowest_plasma_frequency_eV": 1.24, "highest_plasma_frequency_eV": 1.32, "resistivity_times_mean_free_path_along_best_axis_1e-16_ohm_m2": 65.2, "resistivity_times_mean_free_path_along_worst_axis_1e-16_ohm_m2": 70.9}, "structure": {"cell": {"a": 3.589, "c": 17.323}, "sites": [["Y", "3a", 0, 0, 0], ["U", "3b", 0, 0, 0.5], ["C", "6c", 0, 0, 0.2399]], "relaxed_in": "r²SCAN", "starting_structure": "a calculated one from the Alexandria database"}, "ground_state": {"method": "r²SCAN", "program": "dft", "energy_above_hull_meV_per_atom": 0, "magnetic_order": "antiferromagnetic"}, "notes_on_the_results": {"notes": ["The plasma frequency is 1.24 eV in the ab plane and 1.32 along c, with a root mean square of 1.27. On their own k-mesh, these sums have 0.36 states per eV and atom at the Fermi level.", "The resistivity times λ is 70.9 × 10⁻¹⁶ Ω m² in the ab plane and 65.2 along c, with a harmonic mean of 68.9.", "The remaining notes are on the crystal's structure and ground state.", "The ground state's moments on uranium are the spins alone, without the orbital moments that spin–orbit coupling brings. The real moments on uranium, and their order, may be quite different, and in many such metals they vanish."]}, "run_times": {"this_property": ["r²SCAN single point with band energies, 9 runs (16 atoms, 1,000 k-points, spin-polarised): from 1.7 min (bands at 320 k-points) to 3.5 min (bands at 553 k-points) on 16 vCPUs (Intel Xeon), summing to 23 min.", "BoltzTraP2, band interpolation and Boltzmann transport, 4 runs (16 atoms): from 4 s (18 bands, 96 irreducible k-points) to 14 s (18 bands, 1,660 irreducible k-points) on 4 vCPUs (Intel Xeon), summing to 27 s.", "Together these used 6.0 vCPU-hours."]}}